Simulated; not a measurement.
{"formula": "RbTlPbBr6", "space_group": "P312", "property": "refractive index and optical absorption", "method": {"name": "r²SCAN+rVV10 by independent particles, moved to HSE06's gap, without excitons, local fields, phonons or spin–orbit coupling", "program": "dft", "known_error": "In our tests on 54 crystals with direct gaps over 1.2 eV, it missed the refractive index measured below the gap by 3% on average, while Abbe numbers were about a quarter too high, and absorption near the edge was often only half the measured."}, "notes": ["If p, d or f levels of Tl and Pb form a band edge, spin–orbit coupling mixes them, which can brighten a weak or forbidden transition, though not one that parity forbids.", "The onsets share the error of HSE06's gap. In our tests on 150 semiconductors to which it gave 1 to 4 eV, HSE06 missed the measured gap by 0.3 eV on average, and was up to about 1 eV too narrow in ionic ones.", "Coordinates of k are in the reciprocal axes of the conventional cell.", "The remaining notes are on the crystal's structure and ground state.", "The gap of a halide in r²SCAN+rVV10 is typically 25 to 35% too narrow, by our tests."], "caution": "Some of these results are doubtful; see the notes after them.", "structure": {"cell": {"a": 7.546, "c": 7.013}, "sites": [["Rb", "1a", 0, 0, 0], ["Tl", "1d", "1/3", "2/3", 0.5], ["Pb", "1f", "2/3", "1/3", 0.5], ["Br", "6l", 0.0257, 0.3855, 0.2656]], "relaxed_in": "r²SCAN+rVV10", "starting_structure": "a calculated one from the Alexandria database"}, "values": {"refractive_index_at_long_wavelengths": 1.96, "electronic_permittivity": 3.84, "refractive_index_at_589_nm": 2.07, "refractive_index_at_589_nm_by_polarisation": {"across c": 2.09, "along c": 2.04}, "birefringence_at_long_wavelengths": 0.031, "birefringence_at_589_nm": 0.043, "abbe_number": null, "onset_of_direct_absorption_at_1_per_μm_eV": 2.48, "onset_above_band_gap_eV": 0.35, "onset_of_direct_absorption_at_10_per_μm_eV": 3.37, "direct_absorption_at_589_nm_per_μm": 0, "efficiency_of_an_ideal_solar_cell_0.5_μm_thick_by_direct_absorption_percent": 6.8}, "ground_state": {"method": "r²SCAN+rVV10", "program": "dft", "energy_above_hull_meV_per_atom": 49, "magnetic_order": "none"}, "notes_on_the_results": {"notes": ["Every transition is moved up by 0.61 eV, which makes the least direct gap 2.48 eV, as in HSE06. The band gap in HSE06 is 2.13 eV, and without phonons nothing is absorbed between the two.", "The transition across r²SCAN+rVV10's least direct gap, at a point near k = (0.2, 0, 0), is weak: its Kane energy 2|p|²/m is 0.07 eV, as a mean over polarisations (0.11 across c and 0.00 along c). The first transition at that point whose mean Kane energy is 1 eV or more lies 2.46 eV higher.", "The polarisations' onsets lie close together: their spread, from where one reaches 1 per μm to where all do, is 0.05 eV.", "Up to 9 eV, the mean ε₂, smoothed by 0.1 eV, has 6 peaks, of which the lowest in energy and the most prominent are 1.3 at 3.4 eV, 5.4 at 5.1 eV, 5.3 at 6.3 eV and 3.7 at 8.4 eV.", "The mean index doesn't rise from 656 nm to 486, where it is 2.04 and 1.97, so it has no Abbe number.", "Sunlight (AM1.5G) offers 11.9 mA/cm² above the band gap of 2.13 eV, of which a film 500 nm thick on a mirror, with no reflection at its front, absorbs 4.1 by direct transitions. With only the radiative loss of a perfect absorber with that gap, a film's efficiency would be 6.8%. With so indirect a gap a real film also absorbs with a phonon's help, as silicon does, and could be far more efficient.", "Spin–orbit coupling, which is left out, narrows the least direct gap by 0.06 eV, and may move the onsets by as much."]}, "run_times": {"this_property": ["HSE06 single point with band energies (9 atoms, 36 k-points, bands at 6 k-points): 32 s on 16 vCPUs (Intel Xeon).", "r²SCAN+rVV10 single point with independent-particle optics (9 atoms, 4×4×4 k-mesh, 98 bands, k·p interpolation between the k-points): 35 s on 4 vCPUs (AMD EPYC).", "r²SCAN+rVV10 single point with independent-particle optics (9 atoms, 4×4×4 k-mesh, 1 k-point for the optics, 20 empty bands): 24 s on 4 vCPUs (AMD EPYC).", "Together these used 12 vCPU-minutes."]}}